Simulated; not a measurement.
{"what": "the N 1s, Si 2p and O 1s XPS lines at a defect", "defect": "a vacancy of O", "passivant": "NH", "place": "5.7 Å into the amorphous SiO₂ from interface 1, amorphous InGaZnO₄ under amorphous SiO₂", "stack": "amorphous SiO₂ on amorphous InGaZnO₄ (model 2)", "model": "The clean cell has 245 atoms and is 11.0 × 11.0 Å in the plane. It repeats 14 Å of amorphous InGaZnO₄ and 13 Å of amorphous SiO₂, with no vacuum. The periodic stack has 14 Å of amorphous InGaZnO₄ and 13 Å of amorphous SiO₂, with two abrupt interfaces and no hydrogen. Both glasses were melted and quenched together, with walls to keep their cations from mixing, on the learned potential NEP89, and then annealed on the learned potential PET-MAD, while a restraint kept the layers from polarising along the normal. This one was chosen from 8 that r²SCAN relaxed, by their energies, gaps, built-in fields and odd coordinations. r²SCAN aged it by keeping whichever of 280 local disturbances lowered it, and relaxed its atoms and its period at a fixed area. It is one model of many possible local structures.", "method": "XPS binding energies by ΔSCF in VASP 6.6.1, with plane waves to 420 eV and PAW potentials, in the screened hybrid HSE06, the meta-GGA r²SCAN and the GGA PBEsol, each self-consistent. A binding energy is the total energy with one core electron taken from one atom, less the ground state's, with the atoms held. The valence electrons relax about the hole. The hole is spherical and has no spin, and the other core electrons are frozen, so there are no multiplets, spin–orbit splittings, satellites or widths. The structures were relaxed beforehand in our DFT code's HSE06. The runs have the one k-point (¼, ¼, ¼). The electron leaves the cell, and the hole's periodic images are removed by this study's own solution of Komsa and Pasquarello's model, with the layers' calculated optical permittivities. That leaves a lone hole at its nearest interface, with the thick layer on each side going on for ever, and with any layer of under 8.5 Å between them as it is. No layer has free carriers. The defect has the lowest form that a search found near its site, from starts that were built by rule or proposed by learned potentials. It's named as it was built, and its bonds show what it became. Only a few of the added and near atoms have a hole. Most near ones were picked for a bond to an added atom or for the largest change of their potential in our DFT code, so they aren't typical. Each charge has the spin that a search for lower electronic states found in our DFT code, and keeps it with the hole. Of the charges that stayed at the defect, those given are up to three that HSE06 has lowest as the Fermi level crosses the upper half of the gap of amorphous InGaZnO₄, with the one at its top, and the neutral one of a bare O vacancy. None under −4 was tried, and those over +4 only for some impurities and added protons. The defect's own images are removed by that model too, with static permittivities, and its cell is lined up with the clean stack at the far atoms. The PAW files are Ga_d, H, In_d, N, O, Si_GW and Zn. VASP's warning from BRMIX comes once, as a charged cell's run starts from neutral atoms' densities, and is harmless there. Where mixing didn't settle, a run went on by direct minimisation, and any error from FEXCP is that first try's.", "known_errors": "Against measurements, this study's HSE06 values (r²SCAN's at metals) were off on average by 0.32 eV (28.4%) in 55 shifts of atoms at interfaces or defects (with the right sign in 50 of the 51 of 0.3 eV or more), 0.33 eV (12.1%) in 16 shifts between layers (with the right sign in 16 of the 16 of 0.3 eV or more) and 0.42 eV (42% of a typical shift of 1 eV) in 38 lines counted from another element's or from a metal's Fermi level. Our marks are 25% with nine right signs in ten for each of the first two groups, and 0.5 eV for the third. By those, the first misses. Without GeO₂'s values, whose miss led us to change Ge's PAW file, the first group was 0.29 eV (26.6%) off, and the first misses. 49 more measured values have no calculated one. A measured peak's assignment to a bonding is itself often inferred, and some were measured on another shell, as Ga's and Ge's 3d. Of the shifts in the first two groups, Si's 36 were 0.20 eV (10.8%) off; O's 12 were 0.50 eV (32.1%) off. As a test of the frozen core, HSE06's shifts between gas molecules were set against all-electron ΔSCF in PySCF: N 1s was, on average over 5 shifts, 0.07 eV (2%) off; Si 2p was, on average over 5 shifts, 0.26 eV (12%) too large; O 1s was, on average over 15 shifts, 0.02 eV (1%) off. In r²SCAN, a cell of twice the area moved six shifts in three clean stacks by up to 0.04 eV (4% of a shift of 1 eV), and a 4 × 4 mesh of k-points by up to 0.01. A shift between two layers includes this model's interface dipole. Its error can only be judged from the band offsets, which have the functional's own error too. In our DFT code's HSE06 its barrier for holes from amorphous InGaZnO₄ into amorphous SiO₂, as a mean over its interfaces, is 0.48 eV (30%) under one laboratory's measurement. Over this study's defects the size checks average 0.02, 0.03 and 0.07 eV at charges 0, ±1 and ±2 (about 9, 3 and 6% of the initial-state changes), though far-reaching forms have none. At ±3 and ±4, where few have one, the correction for the defect's images averages 0.4 eV (25%). No higher charge has one, so those are the least sure. ", "conventions": "A shift is positive where the binding energy is higher, and counts from a layer's mean line in the clean stack: Si 2p from that of the amorphous SiO₂ and O 1s from that of the amorphous InGaZnO₄. A mean line is that of the layer's regular inner atoms, with their mean initial state and the mean screening of up to three of them. A shift's initial-state part is that of the core's Kohn–Sham level in the ground state, and its final-state part is the rest, which comes from how the hole is screened. Each binding energy is calculated as a difference from the same line in a gas, and put on an absolute scale by the measured N 1s at 405.56 eV in NH₃ (as given in Huang, J. Chem. Theory Comput., 20, 7990, 2024), Si 2p at 107.3 eV in SiH₄ (as given in Ozaki, arXiv:1607.05544, 2016) and O 1s at 539.9 eV in H₂O (as given in Huang, J. Chem. Theory Comput., 20, 7990, 2024). A shift uses no measured value. The valence edge of amorphous InGaZnO₄ is its bulk's, at the layer's middle in the clean stack, in each functional's own bands, and a crystal's includes spin–orbit coupling. Its distance from this cell's last filled level is our DFT code's, with r²SCAN's for PBEsol. A measurement from the Fermi level is higher by that level's height over the edge. An IAO charge is an atom's charge in our DFT code's intrinsic atomic orbitals, in HSE06, without the hole. Atoms keep their numbers in the clean stack. A depth counts from the plane that divides two layers, which an interface's own atoms can lie on either side of. Interface 1 is amorphous InGaZnO₄ under amorphous SiO₂. Interface 2 is amorphous InGaZnO₄ over amorphous SiO₂. Added atoms follow the last. A change is an atom's binding energy with the defect, less its own in the clean stack. Places in Å count from the defect's centre, with z across the layers.", "mean_lines_of_the_clean_stack": [{"line": "O 1s", "layer": "amorphous InGaZnO₄", "inner_atoms": 46, "of_which_a_hole_counts_in_the_mean": 3, "shift_eV": "the zero", "O 1s binding energy from the valence edge of amorphous InGaZnO₄, eV": {"HSE06": 527.93, "r²SCAN": 528.75, "PBEsol": 529.07}, "standard_deviation_of_their_initial_state_shifts_in_PBEsol_eV": 0.33, "slope_of_the_layer's_initial_state_shifts_along_z_in_PBEsol_eV_per_nm": -0.07, "part of the line that is screening by the other layers, in the continuum model, eV": 0.04}, {"line": "Si 2p", "layer": "amorphous SiO₂", "inner_atoms": 18, "of_which_a_hole_counts_in_the_mean": 3, "shift_eV": "the zero", "Si 2p binding energy from the valence edge of amorphous InGaZnO₄, eV": {"HSE06": 100.71, "r²SCAN": 101.47, "PBEsol": 101.47}, "standard_deviation_of_their_initial_state_shifts_in_PBEsol_eV": 0.28, "slope_of_the_layer's_initial_state_shifts_along_z_in_PBEsol_eV_per_nm": -0.48, "part of the line that is screening by the other layers, in the continuum model, eV": -0.09}, {"line": "O 1s", "layer": "amorphous SiO₂", "inner_atoms": 34, "of_which_a_hole_counts_in_the_mean": 3, "shift_eV": {"HSE06": 1.82, "r²SCAN": 1.83, "PBEsol": 1.73}, "O 1s binding energy from the valence edge of amorphous InGaZnO₄, eV": {"HSE06": 529.75, "r²SCAN": 530.58, "PBEsol": 530.8}, "standard_deviation_of_their_initial_state_shifts_in_PBEsol_eV": 0.21, "slope_of_the_layer's_initial_state_shifts_along_z_in_PBEsol_eV_per_nm": -0.48, "part of the line that is screening by the other layers, in the continuum model, eV": -0.09}], "the_same_atoms_in_the_clean_stack": [{"atom": "Si170", "place": "5.2 Å into the amorphous SiO₂ from interface 1", "bonds_angstrom": {"O130": 1.604, "O194": 1.604, "O97": 1.61, "O118": 1.615}, "iao_charge": 1.85, "Si 2p shift, eV": {"HSE06": 0.01, "r²SCAN": 0.01, "PBEsol": 0.0}, "parts_of_PBEsol's_shift_eV": {"initial_state": -0.01, "final_state": 0.01}}, {"atom": "Si152", "place": "5.7 Å into the amorphous SiO₂ from interface 1", "bonds_angstrom": {"O130": 1.609, "O95": 1.626, "O213": 1.627, "O220": 1.629}, "iao_charge": 1.85, "Si 2p shift, eV": {"HSE06": 0.25, "r²SCAN": 0.25, "PBEsol": 0.24}, "parts_of_PBEsol's_shift_eV": {"initial_state": 0.24, "final_state": 0.0}}, {"atom": "O220", "place": "6.2 Å into the amorphous SiO₂ from interface 2", "bonds_angstrom": {"Si171": 1.625, "Si152": 1.629}, "bond_angles_degrees": [141], "iao_charge": -0.91, "O 1s shift, eV": {"HSE06": 2.0, "r²SCAN": 2.02, "PBEsol": 1.92}, "parts_of_PBEsol's_shift_eV": {"initial_state": 0.08, "final_state": 1.84}}], "with_the_defect": [{"charge": "0", "net_spin_moment_mu_B": 0, "Fermi levels at which our DFT code's HSE06 has it lowest of the charges that stayed at the defect, in eV over the valence edge of amorphous InGaZnO₄ where that layer comes nearest, in a gap of 2.62 eV": [0.0, 2.62], "place": "6.3 Å into the amorphous SiO₂ from interface 2", "new_bonds_angstrom": {"Si152–N246": 1.7, "Si170–N246": 1.69, "N246–H247": 1.01}, "atoms_with_a_hole": [{"atom": "N246", "which": "added", "place": "5.9 Å into the amorphous SiO₂ from interface 1", "bonds_angstrom": {"H247": 1.015, "Si170": 1.687, "Si152": 1.695}, "bond_angles_degrees": [109, 111, 138], "iao_charge": -1.1, "N 1s binding energy from the valence edge of amorphous InGaZnO₄, eV": {"HSE06": 395.68, "r²SCAN": 396.46, "PBEsol": 396.73}}, {"atom": "Si170", "which": "bonded to the added N", "place": "5.2 Å into the amorphous SiO₂ from interface 1", "bonds_angstrom": {"O194": 1.613, "O118": 1.618, "O97": 1.622, "N246": 1.687}, "iao_charge": 1.78, "Si 2p shift, eV": {"HSE06": -0.41, "r²SCAN": -0.41, "PBEsol": -0.39}, "parts_of_PBEsol's_shift_eV": {"initial_state": -0.3, "final_state": -0.09}, "change_eV": {"HSE06": -0.42, "r²SCAN": -0.42, "PBEsol": -0.39}, "parts_of_PBEsol's_change_eV": {"initial_state": -0.29, "final_state": -0.1}}, {"atom": "Si152", "which": "bonded to the added N", "place": "5.7 Å into the amorphous SiO₂ from interface 1", "bonds_angstrom": {"O95": 1.629, "O213": 1.64, "O220": 1.641, "N246": 1.695}, "iao_charge": 1.78, "Si 2p shift, eV": {"HSE06": -0.15, "r²SCAN": -0.15, "PBEsol": -0.13}, "parts_of_PBEsol's_shift_eV": {"initial_state": -0.02, "final_state": -0.11}, "change_eV": {"HSE06": -0.4, "r²SCAN": -0.4, "PBEsol": -0.37}, "parts_of_PBEsol's_change_eV": {"initial_state": -0.26, "final_state": -0.11}}, {"atom": "O220", "which": "2.9 Å from the defect's centre", "place": "6.3 Å into the amorphous SiO₂ from interface 2", "bonds_angstrom": {"Si171": 1.625, "Si152": 1.641}, "bond_angles_degrees": [136], "iao_charge": -0.91, "O 1s shift, eV": {"HSE06": 1.79, "r²SCAN": 1.81, "PBEsol": 1.72}, "parts_of_PBEsol's_shift_eV": {"initial_state": -0.05, "final_state": 1.77}, "change_eV": {"HSE06": -0.21, "r²SCAN": -0.21, "PBEsol": -0.2}, "parts_of_PBEsol's_change_eV": {"initial_state": -0.13, "final_state": -0.07}}], "near_atoms_angstrom": {"H247": [-0.01, 0.16, 0.48], "N246": [0.01, -0.16, -0.48], "Si152": [-1.33, -1.17, -0.74], "Si170": [1.46, 0.22, -1.24], "O213": [-2.53, -0.3, -0.04], "O194": [2.61, -0.66, -0.53], "O91": [-0.15, 2.76, 0.14], "O97": [1.93, 1.76, -1.0], "O220": [-1.14, -2.62, 0.01], "O118": [1.3, -0.19, -2.79], "Si167": [-2.88, 1.27, 0.11], "O95": [-1.56, -1.48, -2.32], "Si169": [1.45, 2.9, 0.05], "O235": [1.41, -2.88, 0.53], "O203": [-2.28, 2.06, -1.22], "Si145": [2.63, -2.25, -0.31], "O229": [-2.32, 2.25, 1.35], "Si171": [0.06, -3.7, 0.18], "O226": [2.06, 2.77, 1.51]}, "PBEsol's initial-state changes of the near atoms' lines, with no hole, eV": {"Si152 2p": -0.26, "Si170 2p": -0.29, "O213 1s": -0.07, "O194 1s": -0.13, "O91 1s": 0.05, "O97 1s": -0.07, "O220 1s": -0.13, "O118 1s": -0.01, "Si167 2p": -0.01, "O95 1s": 0.0, "Si169 2p": -0.01, "O235 1s": -0.04, "O203 1s": 0.0, "Si145 2p": -0.06, "O229 1s": 0.03, "Si171 2p": -0.05, "O226 1s": 0.02}}], "agreement_of_the_functionals_on_the_changes": {"margin": 0.1, "all methods": {"on_each_atom's_sign": {"agree": 3, "disagree": 0}, "on_each_pair's_order": {"agree": 2, "disagree": 0, "too_close_to_tell": 1}}, "r²SCAN against HSE06": {"on_each_atom's_sign": {"agree": 3, "disagree": 0}, "on_each_pair's_order": {"agree": 2, "disagree": 0, "too_close_to_tell": 1}, "mean_difference": 0.0, "mean_absolute_difference_as_percent_of_the_mean_size": 0.0, "mean_absolute_difference_in_changes_between_atoms_as_percent_of_their_mean_size": 0.0}, "PBEsol against HSE06": {"on_each_atom's_sign": {"agree": 3, "disagree": 0}, "on_each_pair's_order": {"agree": 2, "disagree": 0, "too_close_to_tell": 1}, "mean_difference": 0.0233, "mean_absolute_difference_as_percent_of_the_mean_size": 6.8, "mean_absolute_difference_in_changes_between_atoms_as_percent_of_their_mean_size": 9.5}}, "median minutes for one hole on 32 CPUs, with each functional starting from the last one's orbitals": {"PBEsol": 6.4, "r²SCAN": 6.7, "HSE06": 72.1}, "run_times": ["single points of the ground state in VASP, in PBEsol, then r²SCAN, then HSE06, 2 runs (245 to 246 atoms): 4,567 to 6,126 s each on 32 vCPUs (AMD EPYC, Intel Xeon).", "single points with a core hole in VASP, in PBEsol, then r²SCAN, then HSE06, 16 runs (245 to 246 atoms): 2,780 to 6,000 s each on 32 vCPUs (AMD EPYC, Intel Xeon)."]}